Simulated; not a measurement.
{"formula": "KTlSnF6", "space_group": "P-31c", "property": "relaxed structure and formation energy", "method": {"name": "r²SCAN", "program": "our DFT code", "known_error": "On oxides and halides in our tests, it missed measured formation enthalpies by 0.07 eV per atom and volumes by 1% on average. Its competing phases and elements may have used any of our builds. Put on one zero, their energies agreed within 0.13 meV per atom in nine of ten, but about one magnetic run in fifty ended in another state."}, "notes": ["A learned potential took the relaxation's first steps, and DFT finished it. No distortion of lower symmetry was looked for, except any that an order of spins or orbitals brings, so the crystal may be unstable against one.", "The values with spin–orbit coupling rest on a further run, with no atom moved. All the others leave it out. In our tests on six compounds, our DFT code and VASP differed by 0.01 eV per atom on average in the coupling's effect on the formation energy.", "The hull is built from a list of measured and predicted phases of these elements, in the same method. Most of those were relaxed by a learned potential and then loosely by DFT, which in a few left the potential's cell as it was.", "Without spin–orbit coupling, which lowers free atoms of Tl, Pb, Bi and Po, the cohesive energy is too high.", "The formation energy is relative to bcc K, hcp Tl, grey Sn and F₂ molecules.", "Our list of phases has no other structure of this formula, so none was compared.", "Without spin–orbit coupling, the gap in r²SCAN of a halide of Tl or Pb is typically about 10% too narrow.", "With spin–orbit coupling a gap in r²SCAN is usually too narrow, so it needn't be nearer the real one than the gap without."], "values": {"formation_energy_eV_per_atom": -2.696, "energy_above_hull_meV_per_atom": 31, "cohesive_energy_eV_per_atom": 3.97, "band_gap_eV": 4.85, "gap_is_direct": false, "least_direct_gap_eV": 4.96, "density_g_per_cm3": 4.56, "volume_Å3_per_atom": 19.27, "magnetic_order": "none", "formation_energy_with_spin_orbit_eV_per_atom": -2.67, "band_gap_with_spin_orbit_eV": 4.69, "least_direct_gap_with_spin_orbit_eV": 4.8, "dimensions_of_bonding": 3, "is_polar": false, "nearest_neighbours_Å": {"Sn–F": 1.98, "K–F": 2.68, "Tl–F": 2.78}, "neighbours": {"K": "6 F at 2.68 Å", "Tl": "6 F at 2.78 Å [TlF₆ octahedron, angles 80 to 100°]", "Sn": "6 F at 1.98 Å [SnF₆ octahedron]", "F": "1 Sn at 1.98 Å, 1 K at 2.68 Å and 1 Tl at 2.78 Å"}, "shortest_distances_of_other_pairs_Å": {"K–Sn": 3.73}, "lowest_mixture_of_other_formulas": [{"formula": "K2SnF6", "space_group": "P-3m1", "share_of_atoms": 0.5, "formation_energy_eV_per_atom": -2.989, "structure_is_from": "the Materials Project"}, {"formula": "Tl2SnF6", "space_group": "P-3m1", "share_of_atoms": 0.5, "formation_energy_eV_per_atom": -2.465, "structure_is_from": "the Materials Project"}], "energy_above_that_mixture_meV_per_atom": 31}, "structure": {"cell": {"a": 6.466, "c": 9.577}, "sites": [["K", "2c", "1/3", "2/3", 0.25], ["Tl", "2b", 0, 0, 0], ["Sn", "2d", "2/3", "1/3", 0.25], ["F", "12i", 0.0779, 0.414, 0.635]], "relaxed_in": "r²SCAN", "before_relaxation": {"source": "a calculated one from the Alexandria database", "space_group": "P-31c", "cell": {"a": 6.556, "c": 9.772}, "sites": [["K", "2c", "1/3", "2/3", 0.25], ["Tl", "2b", 0, 0, 0], ["Sn", "2d", "2/3", "1/3", 0.25], ["F", "12i", 0.0772, 0.4126, 0.6358]]}}, "notes_on_the_results": {"notes": ["Through its 6 F, Tl shares corners with 6 Sn. Through its 6 F, Sn shares corners with 6 Tl. That count leaves out K.", "No moments survive from a start with parallel spins.", "The band gap is indirect, from a point near k = (0.66, −0.33, 0.45) to Γ. The least direct gap lies at Γ. Here k is in the reciprocal axes of the conventional cell."]}, "run_times": {"relaxation_and_ground_state": ["The learned potential PET-MAD, first guess at the structure, which DFT may not use (18 atoms): 14 s on 4 vCPUs (AMD EPYC).", "Our DFT code, r²SCAN single point, 2 runs (18 atoms): 8 s (18 k-points) and 21 s (24 k-points, spin-polarised) on 4 vCPUs.", "Our DFT code, r²SCAN relaxation (18 atoms, 24 k-points, 8 steps): 28 s on 4 vCPUs (AMD EPYC).", "Our DFT code, r²SCAN relaxation (18 atoms, 144 k-points, 2 steps): 7 s on 16 vCPUs (AMD EPYC).", "Our DFT code, r²SCAN single point with band energies (18 atoms, 24 k-points, bands at 51 k-points): 8 s on 16 vCPUs (AMD EPYC).", "Our DFT code, r²SCAN single point with band energies, 2 runs (18 atoms, 24 k-points): 12 s (bands at 12 k-points) and 17 s (bands at 26 k-points) on 4 vCPUs (AMD EPYC).", "Our DFT code, r²SCAN+SOC single point with band energies, 2 runs (18 atoms, 18 k-points): 9 s (with a search for the band edges over many further k-points) and 10 s (bands at 10 k-points) on 16 vCPUs (AMD EPYC).", "Together these used 16 vCPU-minutes."]}}